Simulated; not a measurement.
{"title": "A matched pair for the selective deposition of HfO₂: Hf(NMe₂)₄, with SiMe₂(NMe₂)₂ as the inhibitor, on oxidised Ru and on HfO₂", "precursor": "Hf(NMe₂)₄ [tetrakis(dimethylamido)hafnium]", "inhibitor": "SiMe₂(NMe₂)₂ [bis(dimethylamino)dimethylsilane]", "co-reactant": "H₂O [water]", "series": ["Selective deposition: Hf(NMe₂)₄ [tetrakis(dimethylamido)hafnium], after SiMe₂(NMe₂)₂ [bis(dimethylamino)dimethylsilane], on two surfaces. The first is each member in turn, and the second is amorphous HfO₂ with 6.7 OH per nm²", "Selective deposition: Hf(NMe₂)₄ [tetrakis(dimethylamido)hafnium], after each inhibitor, on two surfaces. The first is a disordered RuO₂ layer on Ru(0001), with 3.8 OH per nm² (a model of ruthenium's native oxide), and the second is amorphous HfO₂ with 6.7 OH per nm²"], "method": "Plane-wave PAW DFT, on periodic slabs. Learned potentials quenched any glass and proposed the poses and paths, and r²SCAN+rVV10 refined the lowest, so it gives the structures, bond lengths and charges. The other functionals' energies are single points on those structures, with hybrids only where the slab has a gap. A lower pose or path may exist, and only a few sorts of first reaction were searched. On a layer those were up to three sorts at what is left of the surface, and one attack on the inhibitor.", "known_errors": "Such calculations failed our test of whether they predict a measured selectivity. A kinetic rule, which we fixed beforehand, turned their energies into a call of growth on one surface, on the other, or with no selectivity. It was right for 22 of 50 published cases (44%), where always saying “no selectivity” is right for 25. Of the 25 selective cases it got 6 and had 3 backwards, and it called 9 of the other 25 selective. Where all the functionals agreed it was right for 19 of 38. On 24 further cases it got 11, as does that same guess. This tests the slabs, the energies and that rule together, and says nothing of any one energy's accuracy. The simpler comparisons of rates that are given here weren't tested themselves, and neither they nor the methods' agreement should be read as a forecast of whether or where a film grows. Each surface is one small, ideal patch, which is taken to stay as it is. A rate is that of the most reactive site that was found, however scarce, so a face with few such sites can seem as reactive as one with many. Steps, grain boundaries, dirt, later reactions, the precursor's decomposition in the gas and the growth of nuclei are left out, so a ratio of first steps' rates isn't a film's selectivity. This method's transition states missed our check against measurements: r²SCAN+rVV10 put 18 of 19, mostly of small molecules on silicon and metals, lower against the gas than experiments do, and was off by 0.38 eV on average (76% of their mean size, or 3.7 decades in a rate at 250 °C), and rev-vdW-DF2 by 0.30 eV (59%). A second check judged r²SCAN+rVV10's mean errors by pass marks that we fixed beforehand. Its measurements are mostly of small molecules, and its desorptions mostly of weakly bound ones, near 200 K. The 55 free-energy barriers to desorption from metals were 22% off, mostly too high, which passes, but is no better than guessing one value for all (rev-vdW-DF2 was 30% off, mostly too low, and misses). Without Au and Ag r²SCAN+rVV10's error is 32%, which would miss. The 31 on bare oxides and graphite were 18% off, which passes (rev-vdW-DF2 was 29% off, and misses). The 20 prefactors of desorption were 1.5 decades off, mostly too high, which only just passes, but is no better than guessing one value for all. The 16 free-energy barriers to a first reaction on metals were 26% off, mostly too low, which misses (rev-vdW-DF2 was 26% off, mostly too low, and misses). The 14 free-energy barriers to a layer's decomposition on metals were 51% off, mostly too high, which misses, and is no better than guessing one value for all (rev-vdW-DF2 was 50% off, and misses). The worst was four times too high, in a perfect layer that left its fragments no free site, and 3 more layers gave no value. The 10 chances that a precursor reacts at a collision were 4.2 decades off, too high in 8, which misses, and is no better than guessing one value for all (rev-vdW-DF2 was 4.0 decades off, too high in 8, and misses). About half of those references are our estimates from the dose that saturates a face, whereas the calculation is for its best site. The 12 chances that H₂ or CH₄ reacts at a collision with a metal were 1.6 decades off, too high in 12, which passes (rev-vdW-DF2 was 1.0 decades off, too high in 10, and passes). The 43 full layers' densities were 27% off, which misses. On metals the outcome was right for 42 of 43 molecules that react on heating, and 18 of 27 that leave whole, which misses. Another 5 of its slowest cases hadn't ended. No rate was checked for a precursor of Mo, Ru or Hf, on a native oxide, or for any precursor on a layer.", "definitions": "Energies are electronic ones, in eV, with no zero-point term. A binding energy, a top and a reaction energy count from the surface and the molecule apart, and are negative where they lie lower. A reaction's top is its highest saddle, or what stands in for one, and its products may lie higher still. Its barrier is that top above the whole molecule's bound state, as it's given. No barrier was searched between that state and the gas or a path's start, so the desorption barrier is taken as the binding's size. A reaction's values are those of the site where its path was followed, and its product may lie lower at another. A table of the fastest reaction's rates takes each method's own fastest at each temperature. But on a layer each reaction's way in from the gas was followed too, and gives the top where it's the harder step. A layer's loss counts from the intact layer, with any co-reactant apart. It's that of one of the better-held molecules, so a weaker one may go sooner, and the last ones later. A method that has no value for it is given r²SCAN+rVV10's in the fates. Those and the uptakes are a freshly dosed layer's, before any co-reactant. A star marks what is bound to the surface, and ·H a molecule or ligand that has taken up a hydrogen.", "rates": {"about": "Rates are by transition-state theory, from each named method's energies on r²SCAN+rVV10's structures, with a value for each temperature. The spread is the range of the methods' logarithms. rev-vdW-DF2 and optB88-vdW are close kin, so their agreement shows little. Gases are ideal, with their translation, rigid rotation, symmetry number and spin. Calculated vibrations are r²SCAN+rVV10's harmonic ones, of the whole molecule and of the surface's light atoms that it engages. A small imaginary one counts as real, and any under 50 cm⁻¹ is raised to that. Estimated vibrations come from a rule of ours, which turns a gas's rigid motions into soft vibrations and is fitted to calculated ones, so their prefactors are only typical ones. On 919 calculated states, most of them outside that fit, it misses the free energy's thermal part by 12% on average (about 13-fold in a rate at 280 °C), and by far more with bulky ligands, so it's shifted to match a like calculated state where there is one. For a bulky precursor that is bonded or reacting on an insulator's layer, that shift instead comes from fits of ours to how tightly its structure is held, made on about 4,000 calculated states. With each face left out in turn, they miss those states' thermal part by 5% on average (about threefold in a rate at 250 °C). They're less sure in the most crowded states, and at a top that is no saddle. On a conductor's layer the same fits are used, and are less sure, since they were made on insulators. They're corrected there by half of their mean miss on the clean face, for that precursor or else for others. Every site is taken to cover 0.2 nm², to match the calculated one, to ignore its neighbours and to trap each molecule that strikes it while it's empty. Desorption follows from that by detailed balance. “At once” marks a constant over kT/h, about 10¹³ s⁻¹, where this theory fails and no spread is given. A reaction's rate is how fast an unreacted site is converted for good, if that were its only reaction. A product can fall back until its by-product leaves, or until a further step uses it up, which is assumed to take a second. Only the time that a site spends unreacted is counted, so a rate can exceed that step's. A reaction with no barrier, whose product lies below the bound molecule, is taken straight from the gas, with no wait as that molecule, so its rate is an upper limit. A layer's group that leaves as a molecule counts as lost only once it's in the gas. The rate includes the wait for a molecule, so it can't exceed the collisions, and methods that all reach that limit may still differ on the barrier. Tunnelling, other conformers and a weakly bound molecule's free gliding are left out, so the spread isn't the whole error. These are single steps on an ideal face, and not rates of growth.", "celsius": [150, 250, 350], "pressures_Pa": {"precursor": 10, "inhibitor": 100, "co-reactant": 100}}, "surfaces": {"oxidised Ru": {"is": "a disordered RuO₂ layer on Ru(0001), with 3.8 OH per nm² (a model of ruthenium's native oxide)", "note": "This is one patch of 1.6 nm², whose sites differ from each other and from other patches', and it has many forms of much the same energy. Its thickness and oxygen content were set, and not calculated. In r²SCAN+rVV10 some of its Ru have weak moments, which weren't checked against a measurement.", "work_function_eV": {"r²SCAN+rVV10": 5.54}}, "HfO₂": {"is": "amorphous HfO₂ with 6.7 OH per nm²", "note": "This is one patch of 1.2 nm² of one glass, whose sites differ from each other and from other patches'.", "slab's_band_edges_from_the_vacuum_eV": {"r²SCAN+rVV10": {"highest_filled": -5.69, "lowest_empty": -1.4}, "HSE06-D3(BJ)": {"highest_filled": -6.39, "lowest_empty": -1.07}}}}, "precursor_on_the_clean_surfaces": {"oxidised Ru": {"cell": "1.57 nm², 132 atoms before the gas, 1×1 k-points and 540 eV", "doubts": ["Some of these results are doubtful; see the notes after them."], "whole_molecule": {"held_by": "1 bond between its Hf and the face's O, 2 bonds between its N and the face's Ru and 1 hydrogen bond between its N and the face's H", "shortest_distances_Å": {"its Hf to the face's O": 2.12, "its N to the face's Ru": 2.06, "its N to the face's H": 2.29}, "its_most_stretched_bond": "Hf–N, by 11%", "bader_charge_of_the_bound_molecule_e": 0.63, "binding_energy_eV": {"r²SCAN+rVV10": -3.82, "rev-vdW-DF2": -3.02, "optB88-vdW": -3.39, "spread": "0.80 eV (21%)"}, "vibrations": "calculated", "desorption": {"log10_rate_constant_per_second": {"r²SCAN+rVV10": [-20.9, -12.5, -6.9], "rev-vdW-DF2": [-11.3, -4.8, -0.4], "optB88-vdW": [-15.7, -8.4, -3.4], "spread": [9.6, 7.7, 6.5]}}}, "fastest_reaction_by_r²SCAN+rVV10_at_250_C": {"equation": "O–H* + Hf(NMe₂)₄ → O–Hf(NMe₂)₃* + HNMe₂", "sort": "exchange of its NMe₂ with the face's O–H", "lengths_at_its_top_Å": {"O–H, parting": 2.15, "H–N, forming": 1.02, "Hf–O, forming": 2.83}, "vibrations": "calculated"}, "other_reactions": [{"equation": "Hf(NMe₂)₄ → C₈H₂₃HfN₄* + H*, by C–H scission (one of its paths)", "doubts": ["Some of these results are doubtful; see the notes after them."], "r²SCAN+rVV10": {"reaction_energy_eV": -3.46}, "notes_on_the_results": {"doubts": ["At 250 °C its product mostly falls back.", "Its reaction energy is that of a lower form of the product, to which no way was calculated."]}}, {"equation": "Hf(NMe₂)₄ → C₈H₂₃HfN₄* + H*, by C–H scission (one of its paths)", "r²SCAN+rVV10": {"reaction_energy_eV": -4.07}}], "notes_on_the_results": {"doubts": ["The face has rearranged under the bound molecule, in that 1 of its Ru–O bonds parted. The binding includes that, and no barrier to it was searched for.", "In r²SCAN+rVV10 the sizes of the face's moments grow by 3 μB in all under the bound molecule, and the binding includes that change.", "The single point of the bound molecule has a force of 0.17 eV/Å, where the run that made its structure had 0.02."]}}, "HfO₂": {"cell": "1.19 nm², 105 atoms before the gas, 1×1 k-points and 540 eV", "doubts": ["Some of these results are doubtful; see the notes after them."], "whole_molecule": {"held_by": "1 bond between its Hf and the face's O, 1 bond between its N and the face's Hf and 1 hydrogen bond between its N and the face's H", "shortest_distances_Å": {"its Hf to the face's O": 2.13, "its N to the face's Hf": 2.33, "its N to the face's H": 1.88}, "its_most_stretched_bond": "Hf–N, by 11%", "bader_charge_of_the_bound_molecule_e": 0.07, "binding_energy_eV": {"r²SCAN+rVV10": -2.19, "rev-vdW-DF2": -1.83, "optB88-vdW": -2.14, "HSE06-D3(BJ)": -2.18, "ωB97M-V": -2.24, "spread": "0.41 eV (19%)"}, "vibrations": "calculated", "desorption": {"log10_rate_constant_per_second": {"r²SCAN+rVV10": [-2.5, 2.2, 5.5], "rev-vdW-DF2": [1.7, 5.7, 8.3], "optB88-vdW": [-1.9, 2.7, 5.9], "HSE06-D3(BJ)": [-2.4, 2.3, 5.5], "ωB97M-V": [-3.2, 1.7, 5.0], "spread": [4.9, 4.0, 3.3]}}}, "fastest_reaction_by_r²SCAN+rVV10_at_250_C": {"equation": "O–H* + Hf(NMe₂)₄ → O–Hf(NMe₂)₃* + HNMe₂", "doubts": ["Some of these results are doubtful; see the notes after them."], "sort": "exchange of its NMe₂ with the face's O–H", "lengths_at_its_top_Å": {"O–H, parting": 1.1, "H–N, forming": 1.5, "Hf–O, forming": 2.56}, "vibrations": "calculated and estimated", "notes_on_the_results": {"doubts": ["Another proposed path, which might be lower, came to nothing in DFT."]}}, "other_reactions": [{"equation": "Hf(NMe₂)₄ → HfC₈H₂₄N₄(H)*, with what it took from the face in brackets", "no_result": "DFT followed it, but its top, its product or its rate was unsound, so its values are left out. As calculated it wasn't clearly faster than those that are given, though it might be."}, {"equation": "Hf(NMe₂)₄ → Hf(NMe₂)₃* + NMe₂*", "no_result": "DFT followed it, but its top, its product or its rate was unsound, so its values are left out. As calculated it wasn't clearly faster than those that are given, though it might be."}], "notes_on_the_results": {"doubts": ["The face has rearranged under the bound molecule, in that 1 of its Hf–O bonds parted. The binding includes that, and no barrier to it was searched for."]}}}, "inhibitor_on_the_clean_surfaces": {"oxidised Ru": {"cell": "1.57 nm², 132 atoms before the gas, 1×1 k-points and 540 eV", "doubts": ["Some of these results are doubtful; see the notes after them."], "whole_molecule": {"held_by": "2 bonds between its N and the face's Ru", "shortest_distances_Å": {"its N to the face's Ru": 2.15}, "its_most_stretched_bond": "Si–N, by 6%", "bader_charge_of_the_bound_molecule_e": 0.52, "binding_energy_eV": {"r²SCAN+rVV10": -2.01, "rev-vdW-DF2": -1.44, "optB88-vdW": -1.67, "spread": "0.57 eV (28%)"}, "vibrations": "calculated", "desorption": {"log10_prefactor_per_second_at_250_C": 21.7, "log10_rate_constant_per_second": {"r²SCAN+rVV10": [0.0, 4.2, 7.0], "rev-vdW-DF2": [6.7, 9.6, 11.5], "optB88-vdW": [4.0, 7.4, 9.7], "spread": [6.7, 5.4, 4.5]}}}, "fastest_reaction_by_r²SCAN+rVV10_at_250_C": {"equation": "O–H* + SiMe₂(NMe₂)₂ → O–SiMe₂(NMe₂)* + HNMe₂", "sort": "exchange of its NMe₂ with the face's O–H", "lengths_at_its_top_Å": {"O–H, parting": 2.16, "H–N, forming": 1.03, "Si–O, forming": 2.25}, "vibrations": "calculated and estimated", "log10_prefactor_per_second_at_250_C": 15.8}, "other_reactions": [{"equation": "SiMe₂(NMe₂)₂ → SiC₆H₁₈N₂(H)*, with what it took from the face in brackets", "r²SCAN+rVV10": {"reaction_energy_eV": -1.72}, "notes_on_the_results": {"doubts": ["No barrier was found.", "At 250 °C its product mostly falls back."]}}, {"equation": "SiMe₂(NMe₂)₂ → SiMe₂(NMe₂)* + NMe₂*", "doubts": ["Some of these results are doubtful; see the notes after them."], "r²SCAN+rVV10": {"reaction_energy_eV": -2.29}, "notes_on_the_results": {"doubts": ["Its reaction energy is that of a lower form of the product, to which no way was calculated."]}}], "notes_on_the_results": {"doubts": ["The face has rearranged under the bound molecule, in that 1 of its Ru–O bonds parted. The binding includes that, and no barrier to it was searched for.", "In r²SCAN+rVV10 the sizes of the face's moments grow by 4 μB in all under the bound molecule, and the binding includes that change."]}}, "HfO₂": {"cell": "1.19 nm², 105 atoms before the gas, 1×1 k-points and 540 eV", "whole_molecule": {"held_by": "1 bond between its N and the face's Hf", "shortest_distances_Å": {"its N to the face's Hf": 2.64}, "its_most_stretched_bond": "Si–N, by 5%", "bader_charge_of_the_bound_molecule_e": 0.03, "binding_energy_eV": {"r²SCAN+rVV10": -1.23, "rev-vdW-DF2": -0.95, "optB88-vdW": -1.27, "HSE06-D3(BJ)": -1.35, "ωB97M-V": -1.39, "spread": "0.44 eV (36%)"}, "vibrations": "calculated", "desorption": {"log10_prefactor_per_second_at_250_C": 19.9, "log10_rate_constant_per_second": {"r²SCAN+rVV10": [6.8, 9.3, 11.0], "rev-vdW-DF2": [10.1, 12.0, "at once"], "optB88-vdW": [6.4, 9.0, 10.7], "HSE06-D3(BJ)": [5.3, 8.1, 10.0], "ωB97M-V": [5.0, 7.8, 9.7], "spread": [5.1, 4.2, null]}}}, "fastest_reaction_by_r²SCAN+rVV10_at_250_C": {"equation": "O–H* + SiMe₂(NMe₂)₂ → O–SiMe₂(NMe₂)* + HNMe₂", "sort": "exchange of its NMe₂ with the face's O–H", "lengths_at_its_top_Å": {"O–H, parting": 1.02, "H–N, forming": 1.61, "Si–O, forming": 2.42}, "vibrations": "calculated", "log10_prefactor_per_second_at_250_C": 11.0}, "other_reactions": [{"equation": "SiMe₂(NMe₂)₂ → SiMe₂(NMe₂)* + NMe₂*", "doubts": ["Some of these results are doubtful; see the notes after them."], "r²SCAN+rVV10": {"reaction_energy_eV": -0.83}, "notes_on_the_results": {"doubts": ["At 250 °C its product mostly falls back.", "Its reaction energy is that of a lower form of the product, to which no way was calculated."]}}]}}, "inhibitor_layers": {"oxidised Ru": {"form": "a layer of SiC₄H₁₂N from SiMe₂(NMe₂)₂, held by Si–O bonds, in place of some of the face's H (SiMe₂(NMe₂)₂ + H* → SiC₄H₁₂N* + C₂H₇N)", "doubts": ["Some of these results are doubtful; see the notes after them."], "molecules_in_the_cell": 3, "molecules_per_nm2": 1.9, "height_Å": 3.3, "bonds_to_the_face": {"Si–O": {"for_each_molecule": 1.0, "mean_Å": 1.67}, "N–Ru": {"for_each_molecule": 0.3, "mean_Å": 2.15}}, "share_of_the_face_hidden_from_above": 0.8, "widest_opening_from_above_Å": 2.9, "widest_opening_with_one_missing_Å": 7.0, "face's_protons_left_in_the_cell": {"O–H": 3}, "energy_of_adding_the_first_eV": {"r²SCAN+rVV10": -1.59, "rev-vdW-DF2": -1.2, "optB88-vdW": -1.38, "spread": "0.39 eV (25%)"}, "loss_by_heat": {"equation": "C₄H₁₂NOSi* + H* → C₄H₁₃NOSi", "doubts": ["Some of these results are doubtful; see the notes after them."], "note": "In r²SCAN+rVV10 its top is crossed far faster than this, and the rate is set by the escape of what leaves.", "reaction_energy_with_the_by_product_adsorbed_eV": {"r²SCAN+rVV10": 0.22, "rev-vdW-DF2": 0.31, "optB88-vdW": 0.34, "spread": "0.12 eV (55%)"}, "reaction_energy_with_the_by_product_in_the_gas_eV": {"r²SCAN+rVV10": 2.23, "rev-vdW-DF2": 1.77, "optB88-vdW": 2.11, "spread": "0.46 eV (21%)"}, "vibrations": "calculated", "log10_rate_per_molecule_per_second": {"r²SCAN+rVV10": [-5.4, -0.6, 2.7], "rev-vdW-DF2": [0.1, 3.9, 6.5], "optB88-vdW": [-4.0, 0.6, 3.7], "spread": [5.5, 4.5, 3.8]}, "notes_on_the_results": {"doubts": ["The layer is crowded, in that its weakest molecule gains 0.4 eV less than a lone one in r²SCAN+rVV10. Any one molecule's loss can relieve that, so a fast loss may only thin the layer."]}}, "loss_by_H₂O": {"equation": "C₄H₁₂NOSi* + H₂O → C₄H₁₃NOSi + OH*", "doubts": ["Some of these results are doubtful; see the notes after them."], "reaction_energy_with_the_by_product_in_the_gas_eV": {"r²SCAN+rVV10": 0.57, "rev-vdW-DF2": 0.53, "optB88-vdW": 0.8, "spread": "0.27 eV (47%)"}, "vibrations": "calculated", "log10_rate_per_molecule_per_second": {"r²SCAN+rVV10": [1.7, 2.0, 2.1], "rev-vdW-DF2": [-0.6, -0.1, 0.3], "optB88-vdW": [-0.8, 0.4, 0.8], "spread": [2.5, 2.1, 1.8]}, "notes_on_the_results": {"doubts": ["A stretch of its way has no located saddle, and a higher one may lie there.", "This is of H₂O's binding. The face has rearranged under the bound molecule, in that 1 of its Ru–O bonds parted. The binding includes that, and no barrier to it was searched for.", "The layer is crowded, in that its weakest molecule gains 0.4 eV less than a lone one in r²SCAN+rVV10. Any one molecule's loss can relieve that, so a fast loss may only thin the layer."]}}, "notes_on_the_results": {"doubts": ["The program warned of the cell with 2 molecules (lower energy magnetic state).", "The program warned of the cell with 3 molecules (unconfirmed state)."]}}, "HfO₂": {"form": "a layer of SiC₄H₁₂N from SiMe₂(NMe₂)₂, held by Si–O bonds, in place of some of the face's H (SiMe₂(NMe₂)₂ + H* → SiC₄H₁₂N* + C₂H₇N)", "molecules_in_the_cell": 2, "molecules_per_nm2": 1.7, "height_Å": 3.8, "bonds_to_the_face": {"Si–O": {"for_each_molecule": 1.0, "mean_Å": 1.63}}, "hydrogen_bonds": {"the face's O–H to its N": {"for_each_molecule": 1.0, "mean_Å": 1.73}}, "share_of_the_face_hidden_from_above": 0.65, "widest_opening_from_above_Å": 3.9, "widest_opening_with_one_missing_Å": 8.4, "face's_protons_left_in_the_cell": {"O–H": 6}, "energy_of_adding_the_first_eV": {"r²SCAN+rVV10": -1.39, "rev-vdW-DF2": -1.26, "optB88-vdW": -1.4, "HSE06-D3(BJ)": -1.47, "ωB97M-V": -1.35, "spread": "0.21 eV (15%)"}, "loss_by_heat": {"equation": "C₄H₁₂NOSi* + H* → C₄H₁₃NOSi", "note": "In r²SCAN+rVV10 its top is crossed far faster than this, and the rate is set by the escape of what leaves.", "reaction_energy_with_the_by_product_adsorbed_eV": {"r²SCAN+rVV10": 0.96, "rev-vdW-DF2": 1.02, "optB88-vdW": 0.99, "HSE06-D3(BJ)": 0.99, "ωB97M-V": 0.86, "spread": "0.16 eV (17%)"}, "reaction_energy_with_the_by_product_in_the_gas_eV": {"r²SCAN+rVV10": 2.64, "rev-vdW-DF2": 2.44, "optB88-vdW": 2.71, "HSE06-D3(BJ)": 2.67, "ωB97M-V": 2.68, "spread": "0.27 eV (10%)"}, "vibrations": "calculated", "log10_rate_per_molecule_per_second": {"r²SCAN+rVV10": [-11.4, -5.6, -1.7], "rev-vdW-DF2": [-9.0, -3.6, 0.0], "optB88-vdW": [-12.2, -6.2, -2.2], "HSE06-D3(BJ)": [-11.7, -5.9, -1.9], "ωB97M-V": [-11.9, -6.0, -2.0], "spread": [3.2, 2.6, 2.2]}}, "loss_by_H₂O": {"equation": "C₄H₁₂NOSi* + H₂O → C₄H₁₃NOSi + OH*", "note": "In r²SCAN+rVV10 its top is crossed far faster than this, and the rate is set by the escape of what leaves.", "reaction_energy_with_the_by_product_adsorbed_eV": {"r²SCAN+rVV10": -0.1, "rev-vdW-DF2": -0.01, "optB88-vdW": -0.12, "HSE06-D3(BJ)": -0.01, "ωB97M-V": -0.11, "spread": "0.11 eV (110%)"}, "reaction_energy_with_the_by_product_in_the_gas_eV": {"r²SCAN+rVV10": 0.99, "rev-vdW-DF2": 0.94, "optB88-vdW": 1.13, "HSE06-D3(BJ)": 1.14, "ωB97M-V": 1.01, "spread": "0.20 eV (20%)"}, "vibrations": "calculated", "log10_rate_per_molecule_per_second": {"r²SCAN+rVV10": [-3.0, -0.9, 0.6], "rev-vdW-DF2": [-2.5, -0.4, 0.9], "optB88-vdW": [-4.8, -2.3, -0.6], "HSE06-D3(BJ)": [-4.9, -2.4, -0.7], "ωB97M-V": [-3.3, -1.1, 0.4], "spread": [2.4, 2.0, 1.6]}}}}, "precursor_on_a_full_layer": {"oxidised Ru": {"note": "These take the layer as given, though r²SCAN+rVV10 doesn't show it to stay at 350 °C.", "cell": "1.57 nm², with 183 atoms in the slab and its layer, 1×1 k-points and a cutoff of 540 eV", "doubts": ["Some of these results are doubtful; see the notes after them."], "whole_molecule": {"held_by": "bonding of its Hf to the face's O", "shortest_distances_Å": {"its Hf to the face's O": 1.94}, "height_of_its_Hf_above_the_undisturbed_layer's_highest_heavy_atom_Å": 1.5, "bader_charge_of_the_bound_molecule_e": 0.76, "binding_energy_eV": {"r²SCAN+rVV10": -1.13, "rev-vdW-DF2": -0.7, "optB88-vdW": -1.13, "spread": "0.43 eV (38%)"}, "vibrations": "estimated", "desorption": {"log10_prefactor_per_second_at_250_C": 20.9, "log10_rate_constant_per_second": {"r²SCAN+rVV10": [8.4, 10.8, 12.4], "rev-vdW-DF2": ["at once", "at once", "at once"], "optB88-vdW": [8.4, 10.8, 12.4]}}}, "other_reactions": [{"equation": "Hf(NMe₂)₄ → C₈H₂₃HfN₄* + H*, by C–H scission"}], "notes_on_the_results": {"doubts": ["The search drew one of the face's own O atoms 2.0 Å up, and the energies include that. No barrier to that was calculated.", "Other bonds changed too, or an inhibitor was pushed up, and the energies include that."]}}, "HfO₂": {"cell": "1.19 nm², with 139 atoms in the slab and its layer, 1×1 k-points and a cutoff of 540 eV", "not_searched": ["The clean face's reaction Hf(NMe₂)₄ → Hf(NMe₂)₃* + NMe₂* wasn't searched here."], "whole_molecule": {"held_by": "no bond or hydrogen bond, going by distances", "shortest_distances_Å": {"its Hf to an inhibitor's H": 3.09}, "height_of_its_Hf_above_the_undisturbed_layer's_highest_heavy_atom_Å": 0.4, "bader_charge_of_the_bound_molecule_e": 0.01, "binding_energy_eV": {"r²SCAN+rVV10": -0.91, "rev-vdW-DF2": -0.74, "optB88-vdW": -1.16, "HSE06-D3(BJ)": -1.03, "ωB97M-V": -1.04, "spread": "0.42 eV (46%)"}, "vibrations": "estimated", "desorption": {"log10_prefactor_per_second_at_250_C": 19.1, "log10_rate_constant_per_second": {"r²SCAN+rVV10": [9.6, 11.4, 12.7], "rev-vdW-DF2": [11.6, 13.0, "at once"], "optB88-vdW": [6.6, 9.0, 10.6], "HSE06-D3(BJ)": [8.2, 10.3, 11.7], "ωB97M-V": [8.0, 10.1, 11.6], "spread": [5.0, 4.0, null]}}}, "other_reactions": [{"equation": "Hf(NMe₂)₄ → HfC₈H₂₄N₄(H)*, with what it took from the face in brackets", "doubts": ["Some of these results are doubtful; see the notes after them."], "notes_on_the_results": {"doubts": ["At 250 °C its product mostly falls back.", "Its product has a HfC₈H₂₅N₄ with no bond to the face or the layer. Whether that would stay wasn't calculated."]}}, {"equation": "O–[C₄H₁₂NSi]* + Hf(NMe₂)₄ → O–Hf(NMe₂)₃* + [C₄H₁₂NSi]NMe₂, where the inhibitor's group is in square brackets", "doubts": ["Some of these results are doubtful; see the notes after them."], "r²SCAN+rVV10": {"reaction_energy_with_the_by_product_in_the_gas_eV": -0.34}, "notes_on_the_results": {"doubts": ["Its saddle wasn't followed down to the reactants and the products.", "Other bonds changed too, or an inhibitor was pushed up, and the energies include that."]}}]}}, "precursor_on_a_layer_with_one_molecule_missing": {"oxidised Ru": {"note": "These take the layer as given, though r²SCAN+rVV10 doesn't show it to stay at 350 °C.", "cell": "1.57 nm², with 166 atoms in the slab and its layer, 1×1 k-points and a cutoff of 540 eV", "not_searched": ["No further reaction was searched, since in the learned potential the precursor reacts freely with the face itself."], "whole_molecule": {"held_by": "bonding of its Hf to the face's O and hydrogen bonding of its N to the face's H", "shortest_distances_Å": {"its N to the face's H": 1.55, "its Hf to the face's O": 2.13}, "height_of_its_Hf_above_the_undisturbed_layer's_highest_heavy_atom_Å": 0.3, "bader_charge_of_the_bound_molecule_e": 0.65, "binding_energy_eV": {"r²SCAN+rVV10": -2.01, "rev-vdW-DF2": -1.67, "optB88-vdW": -2.13, "spread": "0.46 eV (23%)"}, "vibrations": "estimated", "desorption": {"log10_prefactor_per_second_at_250_C": 21.8, "log10_rate_constant_per_second": {"r²SCAN+rVV10": [-1.2, 3.2, 6.2], "rev-vdW-DF2": [2.8, 6.4, 8.9], "optB88-vdW": [-2.6, 2.1, 5.2], "spread": [5.4, 4.3, 3.7]}}}, "other_reactions": [{"equation": "Hf(NMe₂)₄ → its products* (H–N formed)", "doubts": ["Some of these results are doubtful; see the notes after them."], "r²SCAN+rVV10": {"reaction_energy_eV": -3.23}, "notes_on_the_results": {"doubts": ["No barrier was found.", "That nothing hinders its way from the gas is the learned potential's finding alone.", "Other bonds changed too, or an inhibitor was pushed up, and the energies include that."]}}]}, "HfO₂": {"cell": "1.19 nm², with 122 atoms in the slab and its layer, 1×1 k-points and a cutoff of 540 eV", "not_searched": ["The clean face's reaction Hf(NMe₂)₄ → Hf(NMe₂)₃* + NMe₂* wasn't searched here."], "whole_molecule": {"held_by": "hydrogen bonding of its N to the face's H", "shortest_distances_Å": {"its N to the face's H": 1.82}, "height_of_its_Hf_above_the_undisturbed_layer's_highest_heavy_atom_Å": -1.7, "bader_charge_of_the_bound_molecule_e": 0.08, "binding_energy_eV": {"r²SCAN+rVV10": -1.45, "rev-vdW-DF2": -1.22, "optB88-vdW": -1.71, "HSE06-D3(BJ)": -1.71, "ωB97M-V": -1.49, "spread": "0.49 eV (34%)"}, "vibrations": "estimated", "desorption": {"log10_prefactor_per_second_at_250_C": 19.1, "log10_rate_constant_per_second": {"r²SCAN+rVV10": [3.1, 6.2, 8.2], "rev-vdW-DF2": [5.9, 8.4, 10.1], "optB88-vdW": [0.1, 3.7, 6.2], "HSE06-D3(BJ)": [0.0, 3.7, 6.1], "ωB97M-V": [2.7, 5.8, 7.9], "spread": [5.9, 4.0]}}}, "fastest_reaction_by_r²SCAN+rVV10_at_250_C": {"equation": "O–H* + Hf(NMe₂)₄ → O–Hf(NMe₂)₃* + HNMe₂", "doubts": ["Some of these results are doubtful; see the notes after them."], "sort": "exchange of its NMe₂ with the face's O–H", "lengths_at_its_top_Å": {"O–H, parting": 1.16, "H–N, forming": 1.38, "Hf–O, forming": 2.03}, "reaction_energy_with_the_by_product_in_the_gas_eV": {"r²SCAN+rVV10": -1.95, "rev-vdW-DF2": -1.66, "optB88-vdW": -2.05, "HSE06-D3(BJ)": -2.17, "ωB97M-V": -2.04, "spread": "0.51 eV (26%)"}, "vibrations": "estimated", "log10_prefactor_per_second_at_250_C": 8.1, "notes_on_the_results": {"doubts": ["Other bonds changed too, or an inhibitor was pushed up, and the energies include that."]}}, "other_reactions": [{"equation": "Hf(NMe₂)₄ → HfC₈H₂₄N₄(H)*, with what it took from the face in brackets, where the product has changes beyond this equation (1 more N–H bond formed with the surface's H)", "doubts": ["Some of these results are doubtful; see the notes after them."], "r²SCAN+rVV10": {"reaction_energy_eV": -3.18}, "notes_on_the_results": {"doubts": ["Other bonds changed too, or an inhibitor was pushed up, and the energies include that."]}}, {"doubts": ["Its top is a structure with a sum of its reacting bonds' lengths held where, in DFT's own scan along that, the force on its spring changed sign.", "Some of these results are doubtful; see the notes after them."], "r²SCAN+rVV10": {"reaction_energy_with_the_by_product_in_the_gas_eV": -0.28}, "notes_on_the_results": {"doubts": ["Its top is a constrained structure, and no saddle.", "Other bonds changed too, or an inhibitor was pushed up, and the energies include that."]}}, {"equation": "Hf(NMe₂)₄ → its products* (H–N formed)", "doubts": ["Some of these results are doubtful; see the notes after them."], "r²SCAN+rVV10": {"reaction_energy_eV": -2.06}, "notes_on_the_results": {"doubts": ["No barrier was found.", "At 250 °C its product mostly falls back.", "That nothing hinders its way from the gas is the learned potential's finding alone.", "Other bonds changed too, or an inhibitor was pushed up, and the energies include that."]}}]}}, "comparison": {"about": "These are calculated steps on ideal slabs, and no forecast of whether or where a film grows, even where the methods agree. A rule that we built on such steps called 22 of 50 published cases of selective deposition rightly (44%), where always saying “no selectivity” gets 25. What follows comes from the same states as the rates above. The precursor's uptake is how often an empty site gains it for at least a second. Where the bound molecule stays that long, every collision is assumed to count, less any that a calculated saddle before that state turns back. Otherwise it's the collisions times the chance of its likeliest reaction that leaves its central atom there. It has a range where a product can fall back or carry that atom off, or where the whole molecule, if it ignored its neighbours, would fill most sites but leaves within a second, as the further step that uses that state up takes a second or no time. Where r²SCAN+rVV10 has a by-product leave within that second, its calculated exit is the further step, and gives no range. By our own criterion the inhibitor stays where a lone molecule takes the layer's form within 100 s at 100 Pa, and then can't return to the gas within a second. A form that loses an H to a metal, or an acidic one to a bare metallic nitride's N or a metal's adsorbed O (whose hop to the metal is assumed), stays instead unless it's over 0.2 eV uphill in free energy, with that H adsorbed or gone as H₂ at 0.1 Pa, and always where we lack the H's energy. The layer is then taken to be complete, unless heat removes one of its molecules, or takes one over the top of a scission on a metal (other than a β hydrogen's), within a second, which may only thin it, and the precursor then has no rate. Nor has it where a form that wouldn't last crosses such a top, or loses one of two fragments other than H, sooner than it returns to the gas. Otherwise, where no form stays the surface is taken to be clean, though a few molecules may still break there, and where only another form does, whose layer wasn't calculated, the precursor has no rate. A layer is full by our own cut-off on what a further molecule gains, and a missing molecule's site is as it was before the inhibitor came. Further bonds, cross-links and reactions of a molecule's leftover ligands are left out, and only a few sorts of loss were searched. A form that has given off a by-product is assumed not to return, though on a hydroxylated oxide it might, by taking a neighbouring OH's proton.", "the_inhibitor's_fate": {"oxidised Ru": {"r²SCAN+rVV10": ["stays", "stays", "thins or decomposes"], "rev-vdW-DF2": ["thins or decomposes", "thins or decomposes", "thins or decomposes"], "optB88-vdW": ["stays", "thins or decomposes", "thins or decomposes"]}, "HfO₂": {"r²SCAN+rVV10": ["stays", "stays", "stays"], "rev-vdW-DF2": ["stays", "stays", "stays"], "optB88-vdW": ["stays", "stays", "stays"], "HSE06-D3(BJ)": ["stays", "stays", "stays"], "ωB97M-V": ["stays", "stays", "stays"]}}, "log10_of_the_precursor's_uptake_on_oxidised Ru_over_that_on_HfO₂": {"without the inhibitor": {"r²SCAN+rVV10": [0.0, 0.0, 0.0], "rev-vdW-DF2": [0.0, 0.0, 0.2], "optB88-vdW": [0.0, 0.0, 0.0], "spread": [0.0, 0.0, 0.2]}}, "at_250_C": {"the inhibitor": "By r²SCAN+rVV10, on oxidised Ru the inhibitor stays, and on HfO₂ it stays. On oxidised Ru heat removes a better-held molecule of the layer in about 10^1 s (C₄H₁₂NOSi* + H* → C₄H₁₃NOSi, +2.2 eV), which may only thin it, as it's crowded. What that leaves can differ from the calculated gap. On oxidised Ru H₂O removes a better-held molecule of the layer in very roughly 10^-2 s (C₄H₁₂NOSi* + H₂O → C₄H₁₃NOSi + OH*, +0.6 eV), which may only thin it, as it's crowded. What that leaves can differ from the calculated gap. On oxidised Ru one more molecule would still lower the free energy, by about 0.2 eV, so a real layer may be denser, and may block better. On oxidised Ru each of its molecules keeps a reactive group on its Si, whose further reactions are left out. On HfO₂ H₂O removes a better-held molecule of the layer in about 10^1 s (C₄H₁₂NOSi* + H₂O → C₄H₁₃NOSi + OH*, +1.0 eV). What that leaves can differ from the calculated gap. On HfO₂ one more molecule would still lower the free energy, by about 0.7 eV, so a real layer may be denser, and may block better. On HfO₂ each of its molecules keeps a reactive group on its Si, whose further reactions are left out. By rev-vdW-DF2 and optB88-vdW, on oxidised Ru it thins or decomposes. The film's own surface is like HfO₂, so in this model further doses of the inhibitor would fare on the film as they do there.", "without the inhibitor": "By r²SCAN+rVV10, on oxidised Ru the precursor binds by 3.8 eV and stays, and is assumed to be taken up at every collision, which is an upper limit, as any barrier on its way in is left out. On oxidised Ru the face has to rearrange to reach its bound state. On HfO₂ the precursor is taken up by reacting (O–H* + Hf(NMe₂)₄ → O–Hf(NMe₂)₃* + HNMe₂), at about 10^4 s⁻¹. Its calculated uptake is within tenfold on the two by all 3 methods. It's over 1 s⁻¹ on both by all 3 methods."}}, "run_times": {"about": "Measured hours of all the calculations that this pair draws on, most of which other records share. A card is a GPU.", "programs": ["dft", "dft", "PET-MAD-S 1.6.0", "PET-OMat-S 1.0.0", "dft-python", "dft-python", "simple-dftd3 1.7"], "r²SCAN+rVV10": {"core_hours": 5736.02, "card_hours": 4.39}, "rev-vdW-DF2": {"core_hours": 439.36}, "optB88-vdW": {"core_hours": 493.67}, "HSE06-D3(BJ)": {"core_hours": 99.77, "card_hours": 0.29}, "ωB97M-V": {"core_hours": 176.34, "card_hours": 0.7}, "searches, and other runs": {"core_hours": 2604.61, "card_hours": 0.36}}}